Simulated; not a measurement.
{"material": "amorphous SiO₂/largely crystalline HfO₂ with an oxide layer of 75% Nd and 25% In", "family": "dipole layers between amorphous silica and largely crystalline hafnia", "design": {"dopant": "In", "codopant": "Nd", "share": 75}, "added_cations_1e14_per_cm2": {"In": 1.81, "Nd": 5.44}, "method": "Learned potentials made this structure. NEP89 quenched the two films, and PET-MAD relaxed them, and then, with every mass set to 25 u, melted the middle of the stack at 5000 K, held it at 3200 K for 4.5 ps, cooled it to 1400 K in 9 ps and then to 100 K, and relaxed it. r²SCAN in our DFT code at 500 eV (PAW, Γ point, dipole correction) then relaxed it for up to 12 steps, towards 0.12 eV/Å. Atoms tagged 0 stayed where the potentials put them, and those tagged 2 moved as one body. The undoped stacks' and crystalline oxides' values were calculated beforehand in our DFT code, with the same PAW files. A threshold shift is the vacuum step of a blank, which is the same stack with a layer of HfO₂, less this stack's. The learned potential is poor for open 4f shells, so it melted La in place of Nd, and only the DFT relaxation tells the two apart. There Nd is trivalent, with its 4f electrons held in the core, so their levels are left out of the gap.", "check_against_measurements": "This method missed its check: for six elements, differences between mean shifts were 0.32 V off, where 0.25 was allowed and predicting no change gives 0.44. That supports a large change's direction, and not its size. The other quantities are unchecked. No measured shift was compared for In. No measured shift was compared for Nd.", "limits": "There is no silicon channel, gate metal or fixed charge, and the layer was put at the interface by hand. The potentials have no explicit long-range electrostatics. PET-MAD's energies favour large dipoles more than r²SCAN's do, so it probably exaggerates differences between layers. The slab's free faces can set its gap. The melt's height is fixed by an assumed volume for each oxide, which the added thickness mostly repeats.", "note": "This is one small glass. Its step scatters from glass to glass by 0.6 to 1.2 V, depending on the layer, so only the mean of many is a prediction. A state's shares are as our DFT code divides it among the atoms, and another division would give other shares.", "caution": "Some of these results are doubtful; see the notes after them.", "zero_of_the_shifts": "The blank only adds HfO₂ to HfO₂, which should shift nothing, yet its vacuum step lies 0.26 ± 0.05 V from that of the stack with no layer, for an unknown cause. So the zero of these shifts is unsure by about that much, and those from the blank were mostly more negative than the measured ones.", "threshold_shift_of_all_cells_V": {"mean": -0.506, "standard_error": 0.07, "cells": 128, "mean_from_the_stack_with_no_layer": -0.242}, "r2SCAN": {"vacuum_step_hafnia_less_silica_eV": 0.887, "slab_gap_eV": 2.401, "highest_filled_state_shares": {"Si": 0.0, "O": 0.95, "Hf": 0.05, "In": 0.0, "Nd": 0.0}, "lowest_empty_state_shares": {"Si": 0.06, "O": 0.62, "Hf": 0.03, "In": 0.2, "Nd": 0.09}, "threshold_shift_V": -2.291, "largest_force_left_eV_per_angstrom": 0.169, "dopants": {"In": {"effective_coordination_number": 4.79, "oxygen_bond_angstrom": 2.103, "share_of_its_oxygens_on_Si": 0.75, "share_of_its_oxygens_on_Hf": 0.12}, "Nd": {"effective_coordination_number": 5.41, "oxygen_bond_angstrom": 2.388, "share_of_its_oxygens_on_Si": 0.5, "share_of_its_oxygens_on_Hf": 0.54}}, "Si_O_Si_bridges": 40, "oxygens_on_one_Si": 16, "O_O_bonds": 0}, "structure_from_the_learned_potentials": {"cell_angstrom": [10.5, 10.5, 29.0], "elements": "Si O Si O O Si Si O Si O O O O Si O Si O O O O Si O Si O O Si Si Si O O O O Si O O Si O O O Si O O O Si O Si O O O O O O O Si Si O O O O O O O Si Si Si O Si O O Si O O O Hf O O O Hf Hf O Hf O O O O O O O O O O Hf O O O Hf O O O Hf O O O O O Hf O O O Hf O Hf O Hf Hf O Hf O O O O O Hf Hf O Hf Hf O O O Hf O Hf Hf O O Hf O O O Hf O Hf Hf In O Nd O O O O O Nd O Nd Nd O O O In Nd O O Nd", "tags": "00001100011011111111101000011110101011010100110101001100111000000000110012211121221212212221111111212211222122122122121112221111221221122122211111111111111111111111", "positions_angstrom": [[4.75, 7.036, 8.481], [2.42, 5.132, 5.735], [0.911, 1.338, 6.0], [9.968, 1.146, 5.231], [8.038, 9.235, 10.663], [7.47, 5.784, 9.148], [4.015, 5.354, 6.113], [6.361, 6.863, 8.691], [9.177, 10.267, 5.664], [10.287, 8.364, 9.628], [8.109, 0.866, 12.077], [8.077, 5.046, 7.834], [10.311, 3.982, 18.083], [3.619, 1.01, 10.381], [6.938, 4.755, 10.298], [3.507, 1.087, 15.478], [3.105, 4.563, 10.046], [9.509, 7.777, 12.209], [4.385, 0.904, 8.99], [2.21, 8.653, 9.292], [1.668, 4.648, 9.243], [4.184, 5.686, 7.722], [3.146, 8.505, 10.603], [8.884, 2.545, 7.946], [4.571, 6.675, 5.325], [6.017, 2.934, 6.088], [1.333, 4.062, 6.329], [8.134, 0.363, 10.533], [2.663, 7.802, 11.971], [8.551, 6.636, 9.975], [3.691, 10.012, 11.033], [9.097, 10.41, 7.304], [10.063, 8.492, 16.861], [2.568, 8.235, 5.344], [4.291, 2.297, 11.223], [8.727, 3.839, 6.973], [2.086, 1.486, 10.209], [6.905, 1.01, 9.695], [7.56, 3.459, 5.884], [9.114, 7.97, 10.659], [10.188, 4.301, 6.336], [6.88, 6.057, 12.693], [1.618, 2.688, 5.494], [0.97, 7.788, 8.697], [1.21, 6.188, 8.997], [1.173, 2.534, 11.059], [4.386, 8.223, 7.421], [6.695, 9.963, 17.971], [6.209, 0.022, 7.34], [9.508, 0.785, 9.747], [0.701, 8.116, 7.162], [10.209, 9.089, 5.144], [0.6, 3.698, 10.064], [3.518, 3.792, 11.412], [6.171, 10.5, 5.71], [0.667, 1.459, 7.6], [7.062, 3.377, 12.546], [9.116, 4.659, 12.057], [4.31, 7.476, 10.008], [5.818, 1.536, 5.249], [7.659, 10.104, 5.134], [1.819, 3.884, 7.85], [4.148, 8.184, 5.798], [5.887, 1.155, 8.45], [1.2, 8.951, 5.858], [4.926, 4.071, 5.696], [9.696, 1.158, 8.19], [5.078, 9.391, 5.209], [9.736, 10.051, 17.269], [7.51, 4.822, 11.852], [1.77, 10.483, 5.87], [5.759, 2.565, 7.659], [6.7, 0.72, 20.256], [4.217, 2.447, 23.441], [0.217, 9.451, 21.853], [1.687, 6.01, 18.035], [4.235, 0.481, 19.355], [5.683, 9.661, 19.712], [6.883, 7.697, 22.339], [9.364, 8.043, 15.442], [4.22, 5.946, 23.44], [3.074, 0.698, 23.863], [9.055, 1.824, 19.093], [5.516, 7.696, 23.811], [8.543, 2.729, 16.661], [0.219, 5.949, 21.853], [5.468, 9.45, 21.855], [9.804, 5.297, 15.085], [0.264, 4.197, 23.808], [7.993, 2.447, 22.05], [7.996, 5.948, 22.048], [2.326, 4.055, 17.967], [4.393, 4.589, 12.472], [6.682, 7.84, 20.004], [4.164, 3.474, 18.707], [7.67, 6.856, 18.608], [8.858, 5.504, 19.539], [1.258, 0.674, 20.257], [8.324, 4.198, 23.861], [0.397, 6.115, 19.637], [5.465, 2.448, 21.854], [3.076, 7.698, 23.862], [1.734, 2.134, 18.294], [1.386, 7.661, 20.184], [0.214, 2.446, 21.85], [9.469, 2.446, 23.438], [3.073, 4.198, 23.866], [2.1, 0.616, 16.084], [5.515, 4.196, 23.81], [9.472, 9.446, 23.441], [4.339, 2.398, 16.026], [9.468, 5.946, 23.438], [0.267, 0.698, 23.81], [5.386, 3.925, 16.966], [1.632, 4.198, 22.337], [2.746, 9.448, 22.051], [5.404, 2.327, 19.775], [5.468, 5.947, 21.853], [5.935, 4.411, 15.094], [1.751, 3.806, 16.095], [1.384, 4.245, 20.099], [8.326, 0.699, 23.865], [4.219, 9.448, 23.44], [6.882, 0.698, 22.34], [9.56, 7.529, 18.123], [2.936, 7.088, 16.789], [5.919, 9.16, 16.192], [1.192, 8.311, 16.694], [2.743, 2.448, 22.052], [2.746, 5.946, 22.051], [8.221, 3.695, 18.64], [5.516, 0.699, 23.812], [1.632, 0.697, 22.336], [10.305, 3.667, 16.003], [6.292, 8.196, 14.397], [7.994, 9.448, 22.057], [1.634, 7.697, 22.337], [4.206, 8.497, 17.416], [8.325, 7.695, 23.865], [0.266, 7.699, 23.809], [6.882, 4.197, 22.337], [6.815, 3.791, 20.143], [8.138, 0.845, 17.354], [0.39, 2.365, 19.746], [9.073, 2.709, 12.751], [3.128, 1.49, 13.91], [0.791, 7.432, 13.811], [10.057, 2.236, 14.53], [4.609, 10.426, 15.377], [2.106, 3.387, 12.098], [0.283, 9.651, 13.766], [6.503, 2.367, 18.008], [8.397, 9.528, 13.677], [7.074, 5.063, 17.579], [2.14, 10.277, 18.401], [4.659, 6.888, 13.11], [7.436, 0.063, 15.583], [3.954, 5.339, 17.019], [0.23, 1.682, 12.014], [1.119, 0.964, 14.031], [7.647, 6.098, 15.091], [6.935, 7.501, 16.877], [2.995, 7.039, 14.797], [5.289, 2.677, 13.71]]}, "structure_after_r2SCAN": {"cell_angstrom": [10.5, 10.5, 29.0], "elements": "Si O Si O O Si Si O Si O O O O Si O Si O O O O Si O Si O O Si Si Si O O O O Si O O Si O O O Si O O O Si O Si O O O O O O O Si Si O O O O O O O Si Si Si O Si O O Si O O O Hf O O O Hf Hf O Hf O O O O O O O O O O Hf O O O Hf O O O Hf O O O O O Hf O O O Hf O Hf O Hf Hf O Hf O O O O O Hf Hf O Hf Hf O O O Hf O Hf Hf O O Hf O O O Hf O Hf Hf In O Nd O O O O O Nd O Nd Nd O O O In Nd O O Nd", "tags": "00001100011011111111101000011110101011010100110101001100111000000000110012211121221212212221111111212211222122122122121112221111221221122122211111111111111111111111", "positions_angstrom": [[4.75, 7.036, 8.481], [2.42, 5.132, 5.735], [0.911, 1.338, 6.0], [9.968, 1.146, 5.231], [8.041, 9.16, 10.658], [7.447, 5.757, 9.152], [4.015, 5.354, 6.113], [6.361, 6.863, 8.691], [9.177, 10.267, 5.664], [10.253, 8.343, 9.586], [8.104, 0.757, 12.07], [8.077, 5.046, 7.834], [10.024, 3.824, 18.007], [3.585, 1.021, 10.33], [6.853, 4.697, 10.231], [3.499, 0.8, 15.265], [3.04, 4.628, 9.988], [9.587, 7.712, 12.186], [4.367, 0.907, 8.944], [2.194, 8.633, 9.331], [1.597, 4.658, 9.223], [4.184, 5.686, 7.722], [3.164, 8.505, 10.626], [8.884, 2.545, 7.946], [4.571, 6.675, 5.325], [6.017, 2.934, 6.088], [1.333, 4.062, 6.329], [8.124, 0.291, 10.525], [2.715, 7.812, 12.015], [8.537, 6.573, 9.994], [3.689, 10.03, 10.99], [9.097, 10.41, 7.304], [9.883, 8.301, 16.749], [2.568, 8.235, 5.344], [4.253, 2.344, 11.123], [8.727, 3.839, 6.973], [2.048, 1.484, 10.157], [6.886, 0.95, 9.699], [7.56, 3.459, 5.884], [9.131, 7.903, 10.66], [10.188, 4.301, 6.336], [6.795, 5.922, 12.646], [1.618, 2.688, 5.494], [0.97, 7.788, 8.697], [1.146, 6.183, 8.952], [1.125, 2.523, 11.017], [4.386, 8.223, 7.421], [6.467, 9.714, 17.808], [6.209, 0.022, 7.34], [9.482, 0.753, 9.732], [0.701, 8.116, 7.162], [10.209, 9.089, 5.144], [0.55, 3.693, 10.03], [3.461, 3.822, 11.309], [6.171, 10.5, 5.71], [0.667, 1.459, 7.6], [6.956, 3.25, 12.49], [9.018, 4.511, 11.923], [4.3, 7.474, 9.996], [5.818, 1.536, 5.249], [7.659, 10.104, 5.134], [1.819, 3.884, 7.85], [4.148, 8.184, 5.798], [5.887, 1.155, 8.45], [1.2, 8.951, 5.858], [4.926, 4.071, 5.696], [9.696, 1.158, 8.19], [5.078, 9.391, 5.209], [9.565, 9.846, 17.181], [7.413, 4.694, 11.794], [1.77, 10.483, 5.87], [5.759, 2.565, 7.659], [6.319, 0.36, 20.043], [3.857, 2.117, 23.245], [-0.144, 9.121, 21.657], [1.44, 5.764, 17.886], [3.897, 0.287, 19.163], [5.223, 9.27, 19.457], [6.523, 7.367, 22.142], [9.266, 7.885, 15.272], [3.859, 5.616, 23.244], [2.714, 0.368, 23.667], [8.77, 1.588, 18.992], [5.156, 7.366, 23.614], [8.352, 2.455, 16.554], [-0.141, 5.619, 21.656], [5.107, 9.12, 21.658], [9.494, 4.992, 15.022], [-0.096, 3.867, 23.611], [7.633, 2.117, 21.853], [7.635, 5.618, 21.851], [2.106, 3.813, 17.849], [4.302, 4.649, 12.36], [6.374, 7.557, 19.795], [3.926, 3.101, 18.418], [7.396, 6.635, 18.419], [8.52, 5.306, 19.401], [0.964, 0.367, 20.029], [7.963, 3.868, 23.664], [0.089, 5.779, 19.485], [5.104, 2.119, 21.658], [2.715, 7.368, 23.666], [1.394, 1.912, 18.06], [1.037, 7.336, 19.994], [-0.146, 2.116, 21.654], [9.108, 2.116, 23.241], [2.712, 3.868, 23.669], [2.047, 0.546, 15.89], [5.154, 3.866, 23.614], [9.111, 9.117, 23.245], [4.447, 2.053, 15.749], [9.108, 5.616, 23.242], [-0.093, 0.369, 23.614], [5.194, 3.72, 16.839], [1.272, 3.868, 22.141], [2.385, 9.118, 21.854], [5.13, 1.966, 19.601], [5.107, 5.617, 21.657], [5.615, 4.442, 14.971], [1.566, 3.61, 15.959], [1.145, 3.936, 19.926], [7.965, 0.37, 23.669], [3.859, 9.118, 23.243], [6.522, 0.368, 22.143], [9.269, 7.286, 17.886], [2.806, 6.904, 16.914], [5.933, 9.022, 15.963], [1.022, 8.134, 16.578], [2.382, 2.118, 21.856], [2.386, 5.617, 21.854], [7.934, 3.477, 18.543], [5.155, 0.369, 23.616], [1.271, 0.367, 22.139], [10.087, 3.439, 15.966], [6.354, 8.104, 14.148], [7.634, 9.118, 21.86], [1.273, 7.368, 22.14], [3.887, 8.318, 17.848], [7.964, 7.365, 23.668], [-0.094, 7.369, 23.612], [6.521, 3.868, 22.14], [6.495, 3.528, 19.97], [7.93, 0.634, 17.337], [0.128, 2.068, 19.588], [8.982, 2.626, 12.747], [3.177, 1.211, 13.69], [0.862, 7.555, 13.91], [9.912, 2.019, 14.477], [4.315, 9.924, 15.316], [2.087, 3.37, 12.038], [0.254, 9.647, 13.72], [6.299, 2.133, 17.851], [8.412, 9.397, 13.573], [6.873, 4.825, 17.388], [1.928, 10.134, 18.151], [4.584, 6.816, 13.192], [7.344, -0.141, 15.444], [3.792, 5.162, 17.031], [0.193, 1.681, 11.973], [1.093, 0.97, 13.943], [7.49, 5.952, 14.947], [6.55, 7.231, 16.67], [2.992, 6.986, 14.882], [5.062, 2.768, 13.57]]}, "notes_on_the_results": {"known_limit": "Where our DFT code holds a lanthanide's 4f shell in the core, it uses pslibrary's PAW files with an added f projector. That projector was set by agreement with VASP, so a repeat in VASP isn't wholly independent. "}, "run_times": ["melt and quench of 2 cells with the learned potential PET-MAD, 64 runs (164 atoms): 2,383 to 6,488 s each on 4 vCPUs (AMD EPYC, Intel Xeon).", "r²SCAN relaxation in our DFT code, 128 runs (164 atoms): 178 to 1,226 s each on 16 vCPUs (AMD EPYC, Intel Xeon).", "HSE06 single point in our DFT code, 4 runs (164 atoms): 500 to 1,017 s each on 16 vCPUs (AMD EPYC, Intel Xeon)."]}